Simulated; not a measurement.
{"formula": "AgPuF6", "space_group": "R-3", "property": "band gap", "method": {"name": "HSE06, without phonons or spin–orbit coupling", "program": "dft", "known_error": "We have no test on such magnets, and in our tests on four magnetic dioxides of actinides HSE06 missed the measured gap by 0.3 eV on average."}, "notes": ["Spin–orbit coupling, which is left out, splits a partly filled f shell, and may change this gap markedly.", "Coordinates of k are in the reciprocal axes of the conventional cell.", "The remaining notes are on the crystal's structure and ground state.", "A partly filled 5f shell has several states in r²SCAN, and a calculation can end in one that is up to 0.1 eV per atom above the lowest, with another gap and another ranking of the magnetic orders.", "r²SCAN puts the filled 5f levels of plutonium too high and the empty ones too low, so the real gap may be much wider than r²SCAN's, as it was by 1.5 to 2 eV in our tests of three dioxides.", "r²SCAN can choose the wrong magnetic order, or give one to a crystal that really has none."], "caution": "The crystal's structure or ground state is in some doubt; see the notes after the results.", "structure": {"cell": {"a": 5.597, "c": 16.298}, "sites": [["Ag", "3a", 0, 0, 0], ["Pu", "3b", 0, 0, 0.5], ["F", "18f", 0.0146, 0.3874, 0.2416]], "relaxed_in": "r²SCAN", "starting_structure": "a calculated one from the Alexandria database"}, "values": {"band_gap_eV": 1.67, "gap_type": "direct", "valence_top_at": "zone-boundary point k = (0, 0.5, 1)", "conduction_bottom_at": "zone-boundary point k = (0, 0.5, 1)", "least_direct_gap_eV": 1.67, "band_gap_with_spin_orbit_eV": null}, "ground_state": {"method": "r²SCAN", "program": "dft", "energy_above_hull_meV_per_atom": 57, "band_gap_eV": 0.58, "band_gap_with_spin_orbit_eV": 0.62, "magnetic_order": "ferromagnetic", "kind_of_order_is_decided_in_this_method": false}, "notes_on_the_results": {"notes": ["Both edges belong to the majority spin.", "HSE06 with spin–orbit coupling isn't set up here for magnets. The change that the coupling makes in r²SCAN would leave a gap of 1.71 eV, but what it does to this partly filled shell there needn't hold in HSE06.", "The remaining notes are on the crystal's structure and ground state.", "Started from a learned potential's guess instead, DFT relaxes the crystal into another form, with space group Fm-3m and 21.47 Å³ per atom, which is 3 meV per atom lower.", "Another structure of this formula, one built by analogy with a form of AgUF₆, in space group P4_2/mcm, lies 9 meV per atom below the crystal.", "The ground state's moments on plutonium are the spins alone, without the orbital moments that spin–orbit coupling brings. The real moments on plutonium, and their order, may be quite different, or they may vanish.", "The magnetic order is undecided, since the lowest states are too close to rank with confidence.", "The gap depends on the order: in r²SCAN and on the same k-points, another state, with opposed spins and no net moment, has a gap that is 0.07 eV wider."]}, "run_times": {"this_property": ["HSE06 single point with band energies, 2 runs (8 atoms, 4×4×4 k-mesh, bands at 1 k-point, spin-polarised): 5.9 to 6.2 min each on 16 vCPUs (AMD EPYC).", "PBEsol+U single point, 3 runs (8 atoms, 16 k-points, spin-polarised): 7 to 18 s each on 4 vCPUs (Intel Xeon), summing to 36 s.", "PBEsol+U search for the lowest filling of the orbitals (8 atoms, 16 k-points, spin-polarised, light settings): 2.8 min on 4 vCPUs (Intel Xeon).", "Together these used 3.5 vCPU-hours."]}}